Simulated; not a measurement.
{"formula": "KBiP2Se6", "space_group": "P2_1", "property": "large polarons", "method": {"name": "r²SCAN+rVV10, by Fröhlich's model and Feynman's solution of it, from the band masses, the Born charges and the vibrations at Γ, with the response to a field in r²SCAN", "program": "dft", "known_error": "In our tests on six simple semiconductors and halides, the electrons' coupling lay within 20% of the value that follows from measurements in five (listed by Devreese, arXiv:cond-mat/0004497) and was half of it in CuCl (whose measured phonon we took from memory), and holes, edges of d or f bands and compounds of Pb, Bi or Po weren't tested."}, "notes": ["Spin–orbit coupling is left out. Where an edge is made of the levels of Bi or Se, other than s levels, it can change that carrier's mass severalfold, and the other values change with the mass.", "Masses are in electron masses, at the polar phonons' energy from each band edge, and α is the Fröhlich coupling. The model leaves out short-range forces, which can trap a carrier whatever its α.", "Here k is in the reciprocal vectors of the cell that is given.", "The remaining notes are on the crystal's structure and ground state.", "Without spin–orbit coupling, the gap in r²SCAN+rVV10 of a compound of Pb, Bi or Po can be far wider than the real one, as it is in PbTe and Bi₂Te₃.", "With spin–orbit coupling a gap in r²SCAN+rVV10 is usually too narrow, so it needn't be nearer the real one than the gap without."], "caution": "Some of these results are doubtful; see the notes after them.", "structure": {"cell": {"a": 6.931, "b": 7.632, "c": 10.211, "beta": 91.35}, "sites": [["K", "2a", 0.1958, 0, 0.4968], ["Bi", "2a", 0.2898, 0.763, 0.9788], ["P", "2a", 0.1898, 0.2887, 0.8215], ["P", "2a", 0.3017, 0.5095, 0.6975], ["Se", "2a", 0.0777, 0.6939, 0.2652], ["Se", "2a", 0.0853, 0.7149, 0.7261], ["Se", "2a", 0.1463, 0.41, 0.0177], ["Se", "2a", 0.3353, 0.4206, 0.5021], ["Se", "2a", 0.4268, 0.0945, 0.8228], ["Se", "2a", 0.4373, 0.1003, 0.1904]], "relaxed_in": "r²SCAN+rVV10", "starting_structure": "a measured one from the Crystallography Open Database"}, "values": {"electron_frohlich_coupling": null, "electron_polaron_binding_meV": null, "electron_polaron_mass_m_e": null, "hole_frohlich_coupling": null, "hole_polaron_binding_meV": null, "hole_polaron_mass_m_e": null, "mean_longitudinal_polar_phonon_meV": null}, "ground_state": {"method": "r²SCAN+rVV10", "program": "dft", "energy_above_hull_meV_per_atom": 0, "magnetic_order": "none"}, "notes_on_the_results": {"notes": ["A polar vibration is so soft that the coupling depends on small errors in the forces. The lowest polar one lies at 25 cm⁻¹, and its kinetic energy is 84% Bi and 12% Se. Adding (2.5 meV)² to the square of each vibration's energy changes the coupling by more than our limit of 8%.", "ε∞ is 7.42 and ε₀ is 20.4, and 1/ε∞ − 1/ε₀, as a mean over directions, is 0.0835. The longitudinal polar modes that screen most lie between 5 and 23 meV. One mean stands for them only roughly. Of all this, only ε∞ counts as a value.", "Electrons, at a point near k = (0.5, 0.25, −0.5): the conductivity mass is 1.2, and α uses ⟨√m⟩² = 1.3. Summed over the polar modes, α is 3.17, and with a mean phonon of 13 meV the length √(ħ/2mω) is 14.9 Å. The polaron is bound by 44.4 meV, and its mass is 2.6. With the band's anisotropy, the coupling is taken to add to the polaron's mass as α = 3.59 would in a round band. By direction and band, the masses run from about 0.72 to 3.0 or more, so one mass stands for them only roughly. At 0.28 Å⁻¹ from this edge the band is still within 0.03 eV of it, where even the heaviest fitted mass would put it 0.10 eV away. So the band is flatter along that way than the model takes it to be, or has another valley there, and these carriers' values are rough. Another valley at a point near k = (0, 0.47, 0.5), 0.06 eV further from the gap, is left out. None of these numbers for the electrons counts as a value, since they rest on that soft vibration.", "Holes, at the zone-boundary point k = (0.5, 0, 0): the conductivity mass is 1.3, and α uses ⟨√m⟩² = 1.6. Summed over the polar modes, α is 3.60, and with a mean phonon of 13 meV the length √(ħ/2mω) is 13.5 Å. The polaron is bound by 49.9 meV, and its mass is 3.8. With the band's anisotropy, the coupling is taken to add to the polaron's mass as α = 4.34 would in a round band. By direction and band, the masses run from about 0.62 to 3.6 or more, so one mass stands for them only roughly. None of these numbers for the holes counts as a value, since they rest on that soft vibration."]}, "run_times": {"this_property": ["r²SCAN+rVV10 finite-difference Γ-point phonons with their ground state (20 atoms, 36 k-points): 16 min on 16 vCPUs (Intel Xeon).", "r²SCAN DFPT permittivity and Born charges with their ground state (20 atoms, 36 k-points, further k-points of its own for the field's response): 69 s on 16 vCPUs (Intel Xeon).", "r²SCAN+rVV10 single point with band energies, 5 runs (20 atoms, 24 k-points): from 13 s (bands at 5 k-points) to 4.1 min (bands at 196 k-points) on 16 vCPUs (Intel Xeon), summing to 6.0 min.", "Together these used 6.2 vCPU-hours."]}}